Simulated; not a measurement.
{"formula": "FeTi3S6", "space_group": "P-31c", "property": "Bader charges", "method": {"name": "r²SCAN, with Bader's analysis of the density", "program": "our DFT code", "known_error": "In our tests on over 100 crystals, our DFT code's and VASP's mean charges of an element differed by 0.01 e in the median, and by about 0.3 e at most, in perchlorates, where our DFT code's match a calculation with all the electrons."}, "notes": ["A Bader charge is not an oxidation state: in a salt it's usually smaller, and in an alloy it also counts how the atoms share the space.", "Our own script averages the atoms' charges, and gives any maximum of the density on a bond between two like atoms of a non-metal or metalloid to those atoms.", "Electrons between the atoms, as in an electride, count as an atom's unless the density has a maximum there.", "The remaining notes are on the crystal's structure and ground state.", "A real form can lie above another if it is made at high pressure or temperature. DFT can also misrank two forms, as r²SCAN puts rutile above anatase, and hcp Co above bcc.", "r²SCAN can give a metal moments that are too large, or that the real one lacks, and can choose the wrong order."], "caution": "The crystal's structure or ground state is in some doubt; see the notes after the results.", "structure": {"cell": {"a": 6.029, "c": 11.458}, "sites": [["Fe", "2b", 0, 0, 0], ["Ti", "2c", "1/3", "2/3", 0.25], ["Ti", "4f", "1/3", "2/3", 0.4986], ["S", "12i", 0.0051, 0.3383, 0.1235]], "relaxed_in": "r²SCAN", "starting_structure": "a calculated one from the Materials Project"}, "values": {"mean_charges_e": {"Fe": 1.17, "Ti": 1.74, "S": -1.06}, "mean_basin_volumes_Å3": {"Fe": 10.4, "Ti": 9.1, "S": 23.7}}, "ground_state": {"method": "r²SCAN", "program": "our DFT code", "energy_above_hull_meV_per_atom": 52, "magnetic_order": "antiferromagnetic"}, "notes_on_the_results": {"notes": ["The remaining notes are on the crystal's structure and ground state.", "The crystal lies 52 meV per atom above another structure of this formula, one from the Materials Project in space group R-3.", "A distortion to a lower symmetry strains the crystal by up to 0.7% and shifts atoms by up to 0.07 Å, which is averaged out in the structure that is given.", "The ground state's bands, in r²SCAN, touch or overlap only slightly, and that functional can close a real gap."]}, "run_times": {"this_property": ["Our DFT code, r²SCAN single point with Bader charges (40 atoms, 160 k-points, spin-polarised): 7.0 min on 16 vCPUs (AMD EPYC)."]}}